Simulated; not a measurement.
{"formula": "YPd2Zn2", "space_group": "P2_1/m", "property": "relaxed structure and formation energy", "method": {"name": "r²SCAN", "program": "dft", "known_error": "On alloys and other crystals with few anions or none in our tests, it missed measured formation enthalpies by 0.05 eV per atom and volumes by 1.5% on average. Its competing phases and elements may have used any of our builds. Put on one zero, their energies agreed within 0.13 meV per atom in nine of ten, but about one magnetic run in fifty ended in another state."}, "notes": ["The hull is built from a list of measured and predicted phases of these elements, in the same method. Most of those were relaxed by a learned potential and then loosely by DFT, which in a few left the potential's cell as it was.", "In our tests the cohesive energies of 22 transition metals missed by 0.4 eV per atom on average, and a compound carries its elements' errors in proportion.", "The states at the Fermi level are averaged over about 0.1 eV.", "A label such as Pd1 counts that element's sites, in the structure's order.", "The formation energy is relative to hcp Y (ferromagnetic in r²SCAN, unlike the real metal; the moments lower that metal by about 40 meV per Y atom), fcc Pd (ferromagnetic in r²SCAN, unlike the real metal; the moments lower that metal by about 10 meV per Pd atom) and hcp Zn.", "Our list of phases has no other structure of this formula, so none was compared."], "structure": {"cell": {"a": 4.822, "b": 4.535, "c": 8.209, "beta": 98.92}, "sites": [["Y", "2e", 0.2156, 0.25, 0.265], ["Pd", "2e", 0.1188, 0.25, 0.9028], ["Pd", "2e", 0.7982, 0.25, 0.5105], ["Zn", "2e", 0.3288, 0.25, 0.6414], ["Zn", "2e", 0.6446, 0.25, 0.9923]], "relaxed_in": "r²SCAN", "before_relaxation": {"source": "a calculated one from the Alexandria database", "space_group": "P2_1/m", "cell": {"a": 4.853, "b": 4.624, "c": 8.24, "beta": 100.57}, "sites": [["Y", "2e", 0.2134, 0.25, 0.268], ["Pd", "2e", 0.109, 0.25, 0.9026], ["Pd", "2e", 0.797, 0.25, 0.5071], ["Zn", "2e", 0.3357, 0.25, 0.6471], ["Zn", "2e", 0.6415, 0.25, 0.9981]]}}, "values": {"formation_energy_eV_per_atom": -0.656, "energy_above_hull_meV_per_atom": 73, "cohesive_energy_eV_per_atom": 3.71, "band_gap_eV": 0.0, "states_at_fermi_level_per_eV_per_atom": 0.47, "unenhanced_sommerfeld_coefficient_mJ_per_K2_per_mol_of_atoms": 1.12, "density_g_per_cm3": 8.1, "volume_Å3_per_atom": 17.73, "magnetic_order": "none", "dimensions_of_bonding": 3, "is_polar": false, "nearest_neighbours_Å": {"Pd–Zn": 2.51, "Y–Pd": 2.93}, "neighbours": {"Y": "7 Pd at 2.93 to 3.19 Å and 7 Zn at 3.05 to 3.27 Å", "Pd1": "5 Zn (2 at 2.51, 1 at 2.53 and 2 at 2.62 Å) and 3 Y (1 at 2.94 and 2 at 2.99 Å)", "Pd2": "4 Zn (2 at 2.61, 1 at 2.62 and 1 at 2.65 Å), 4 Y (2 at 2.93, 1 at 3.06 and 1 at 3.19 Å) and 2 Pd at 3.01 Å", "Zn1": "5 Pd at 2.51 to 2.65 Å, 1 Zn at 3.04 Å and 3 Y (1 at 3.05 and 2 at 3.17 Å)", "Zn2": "4 Pd (1 at 2.51, 1 at 2.53 and 2 at 2.62 Å), 3 Zn (2 at 2.68 and 1 at 3.04 Å) and 4 Y (2 at 3.24 and 2 at 3.27 Å)"}, "lowest_mixture_of_other_formulas": [{"formula": "YPd2Zn3", "space_group": "P6/mmm", "share_of_atoms": 0.6, "formation_energy_eV_per_atom": -0.668, "structure_is_by_analogy": true}, {"formula": "YPd2Zn", "space_group": "P6_3/mmc", "share_of_atoms": 0.4, "formation_energy_eV_per_atom": -0.82, "structure_is_by_analogy": true}], "energy_above_that_mixture_meV_per_atom": 73}, "notes_on_the_results": {"notes": ["DFT reaches this structure both by itself and after a learned potential has taken the relaxation's first steps. No distortion of lower symmetry was looked for, except any that an order of spins or orbitals brings, so the crystal may be unstable against one.", "No lower state came from starting with parallel spins."]}, "run_times": {"relaxation_and_ground_state": ["The learned potential PET-MAD, first guess at the structure, which DFT may not use (10 atoms): 10 s on 4 vCPUs (Intel Xeon).", "r²SCAN single point, 3 runs (10 atoms): from 12 s (192 k-points, light settings) to 16 s (60 k-points, spin-polarised) on 4 vCPUs (AMD EPYC), summing to 43 s.", "r²SCAN single point, 3 runs (10 atoms): from 10 s to 12 s (both of those: 192 k-points, spin-polarised, light settings) on 16 vCPUs (AMD EPYC), summing to 33 s.", "r²SCAN relaxation, 3 runs (10 atoms): from 7 s (90 k-points, 4 steps) to 22 s (224 k-points, 7 steps) on 16 vCPUs (AMD EPYC), summing to 46 s.", "r²SCAN single point with band energies (10 atoms, 280 k-points, bands at 372 k-points): 13 s on 16 vCPUs (AMD EPYC).", "Together these used 28 vCPU-minutes."]}}